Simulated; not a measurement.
{"formula": "Cs2DyLuS4", "space_group": "P-3m1", "property": "refractive index and optical absorption", "method": {"name": "r²SCAN+rVV10 by independent particles, moved to HSE06's gap, without excitons, local fields, phonons or spin–orbit coupling", "program": "our DFT code", "known_error": "We have no test with 4f electrons held in the core, and in our tests on 54 other crystals with direct gaps over 1.2 eV, it missed the refractive index measured below the gap by 3% on average."}, "notes": ["The 4f electrons of Dy are held in the core, so every transition from or to them is missing, and the real crystal can absorb light below these onsets.", "The onsets share the error of HSE06's gap. In our tests on six semiconductors with 4f electrons in the core, HSE06's gap was narrower than the measured one, mostly an edge of absorption, by 0.35 eV on average and by up to 0.6.", "The remaining notes are on the crystal's structure and ground state.", "Dy is calculated as trivalent, with its 4f electrons held in the core, so their moment and levels are left out. Its PAW file is pslibrary's, regenerated with an added f projector that was set by agreement with VASP.", "The gap in r²SCAN+rVV10 is usually too narrow, but the 4f levels that are left out, above all Pr's and Tb's, can really lie inside a wide gap, and make the real one narrower still."], "values": {"refractive_index_at_long_wavelengths": 2.19, "electronic_permittivity": 4.8, "refractive_index_at_589_nm": 2.29, "refractive_index_at_589_nm_by_polarisation": {"across c": 2.31, "along c": 2.25}, "birefringence_at_long_wavelengths": 0.047, "birefringence_at_589_nm": 0.058, "abbe_number": 17, "onset_of_direct_absorption_at_1_per_μm_eV": 3.77, "onset_above_band_gap_eV": 0.74, "onset_of_direct_absorption_at_10_per_μm_eV": 3.91, "direct_absorption_at_589_nm_per_μm": 0, "efficiency_of_an_ideal_solar_cell_0.5_μm_thick_by_direct_absorption_percent": 0.3}, "structure": {"cell": {"a": 4.011, "c": 15.99}, "sites": [["Cs", "2d", "1/3", "2/3", 0.2517], ["Dy", "1a", 0, 0, 0], ["Lu", "1b", 0, 0, 0.5], ["S", "2d", "1/3", "2/3", 0.5891], ["S", "2d", "1/3", "2/3", 0.9072]], "relaxed_in": "r²SCAN+rVV10", "starting_structure": "a calculated one from the Open Quantum Materials Database"}, "ground_state": {"method": "r²SCAN+rVV10", "program": "our DFT code", "energy_above_hull_meV_per_atom": 2, "magnetic_order_without_4f_moments": "none"}, "notes_on_the_results": {"notes": ["Every transition is moved up by 0.65 eV, which makes the least direct gap 3.77 eV, as in HSE06. The band gap in HSE06 is 3.03 eV, and without phonons nothing is absorbed between the two.", "The transition across r²SCAN+rVV10's least direct gap, at M, is allowed: its Kane energy 2|p|²/m is 2.58 eV, as a mean over polarisations (2.2 across c and 3.2 along c). That is summed over the 2 transitions within about 0.03 eV of the lowest.", "The polarisations' onsets lie close together: their spread, from where one reaches 1 per μm to where all do, is 0.01 eV.", "Up to 11 eV, the mean ε₂, smoothed by 0.1 eV, has peaks of 5.3 at 4.9 eV, 8.4 at 7.2 eV and 7.7 at 8.1 eV.", "Sunlight (AM1.5G) offers 1.7 mA/cm² above the band gap of 3.03 eV, of which a film 500 nm thick on a mirror, with no reflection at its front, absorbs 0.1 by direct transitions. With only the radiative loss of a perfect absorber with that gap, a film's efficiency would be 0.3%. With so indirect a gap a real film also absorbs with a phonon's help, as silicon does, and could be far more efficient."]}, "run_times": {"this_property": ["Our DFT code, HSE06 single point (8 atoms, 72 k-points): 51 s on 16 vCPUs (Intel Xeon).", "Our DFT code, r²SCAN+rVV10 single point with independent-particle optics (8 atoms, 98 k-points, 90 bands, k·p interpolation between the k-points): 40 s on 4 vCPUs (Intel Xeon).", "Our DFT code, r²SCAN+rVV10 single point with independent-particle optics (8 atoms, 98 k-points, 1 k-point for the optics, 28 empty bands): 24 s on 4 vCPUs (Intel Xeon).", "Together these used 18 vCPU-minutes."]}}